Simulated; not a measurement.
{"film": "amorphous In–Ga–Zn oxide (In:Ga:Zn = 1:1:4)", "defect": "one added H", "method": "Plane-wave PAW DFT in VASP 6.6.1, with the potentials In_d, Ga_d_GW, Zn, O and H, at 450 eV, in a periodic amorphous cell of about 72 metal atoms, made self-consistent at the one k-point (¼, ¼, ¼). Each run begins with a rough one in PBEsol, which in a charged cell gives a BRMIX warning, as it starts from neutral atoms. Every run is a single point at a structure that r²SCAN relaxed in our DFT code, in a cell that a learned potential had quenched. A defect's structure is a minimum from a search about one site. It needn't be the lowest there, nor its charge the stable one. The cell has one defect for about 100 O, and a uniform background cancels any charge. Its O are matched to the perfect film's by the least movement, which also names any vacant site, and a distance from the defect is from the nearest of that site and its H. r²SCAN and LAK are meta-GGAs, and HSE06 is a screened hybrid. A quadrupole coupling, as NMR sees it, is C_Q = eQV_zz/h, where V_zz is the largest principal value in size of the electric field gradient at the nucleus, with the atoms at rest and no spin. η is that tensor's asymmetry, from 0 to 1, and near 1 the sign of C_Q means little. Q is 2.85783 for ²H, −25.58 for ¹⁷O, 772 for ¹¹⁵In, 107 for ⁷¹Ga and 122 for ⁶⁷Zn, in mb (Pyykkö, Mol. Phys. 116, 1328, 2018), the last good to 8%. The cores are frozen, so their polarisation is left out. The atoms described are any H, any hydroxyl's O, the nearest metal to any H on metal and, where electrons are trapped, the nearby metal or pair of metals whose spheres gain most s electrons in r²SCAN. Beside an H, those must also match the metals that hold the electrons in our DFT code. If that leaves no O or no metal, the most changed one is added, which is that within 4 Å whose 1s level the defect moves most, up or down. In, Ga and Zn count as bonded to O within 2.65, 2.35 and 2.5 Å, and to H within 2.45, 2.2 and 2.25, and H to O within 1.3.", "film's_making": "The film is modelled by 6 cubic, periodic and stoichiometric cells of 156 atoms, with no surface and no hydrogen of their own. A learned potential cooled each from a melt, at 10 K/ps from 1,900 to 700 K, at no pressure. 2 more of this film's cells were dropped for beginning to crystallise. r²SCAN relaxed the cells to zero pressure, though a cube keeps a shear stress of about 1 GPa, and aged them: it put a vacancy (neutral, and +2) or a proton at each O, or a hydride beside each metal atom, relaxed, undid that and relaxed again, and kept any form that was over 0.04 eV lower with no O–O or metal–metal bond. A wider search can still find lower ones. A sputtered or ALD film isn't made so, and its structure may differ.", "known_errors": "Against PySCF's r²SCAN with all electrons in 11 small molecules, the gradients at In, Ga and Zn were on average 10 to 12% too small with the usual potentials, and 2 to 4% with semicore ones, which free the next s and p shells. With either they were about 4% too small at O, and 3% too large at H. In four cells of amorphous InGaZnO₄, semicore potentials raised In's by 10%, Ga's by 9% and Zn's by 4%. No value here is corrected for that. In five defects' cells with the usual potentials, a cutoff of 600 eV or four k-points moved an element's in r²SCAN by under 1% on average. No larger cell was tried, and no second code has repeated a film.", "lab_check": "Against seven measured couplings of Zn, Ga and O in crystalline oxides and hydroxides, r²SCAN's median miss was 20%, which misses our bar of 15%, LAK's 20% and HSE06's 18%. r²SCAN's were 20 to 26% too small at three Ga, 43% at the one Zn, and up to 17% too large at three O. With semicore potentials, which we tried afterwards, its median miss was 18%. We found none at In or H, or in a film.", "series": "Quadrupole couplings: added H atoms in amorphous In–Ga–Zn oxide (In:Ga:Zn = 1:1:4)", "cell": {"name": "cell 2, site 98", "atoms_with_no_defect": "In12 Ga12 Zn48 O84", "side_Å": 12.43, "film's_density_g/cm³": 5.7}, "charge": "−1", "hydrogen_is": "H on metal", "atoms_within_4_Å_of_the_defect_or_described_below,_by_their_numbers_in_this_cell,_xyz_in_Å": "H 156: 0.00 0.00 0.00; Zn 63: 1.09 -1.05 0.77; In 8: -0.70 1.36 -1.14; O 83: 1.03 0.18 2.28; Zn 36: 1.48 1.71 1.10; O 108: -1.98 -0.32 -1.80; O 80: 0.70 -2.54 -0.55; O 92: -2.38 1.60 0.18; In 1: -1.17 -2.21 -1.49; O 142: 0.68 0.94 -2.69; O 138: 0.30 3.00 0.15; O 86: 2.61 1.65 -0.54; Zn 41: -0.61 -0.55 3.07; O 75: 3.02 -1.23 0.48; O 98: -2.16 -2.61 0.43; Zn 65: 2.58 -2.12 -1.19; Ga 17: -2.56 1.47 1.99; Zn 31: -3.60 0.13 -0.81; Zn 64: 1.18 -0.78 -3.47; O 132: -2.59 -0.21 2.77; Zn 26: 3.93 0.40 0.00; O 131: -0.93 -2.46 2.98; O 125: -0.45 -1.92 -3.47", "about_this_form": ["This form came from a search for H on metal, which usually isn't the lowest at this charge: in r²SCAN a hydroxyl beside a metal–metal bond is often lower."], "nuclei": [{"nucleus": "²H of atom 156", "is": "an H on metal", "neighbours_(and_how_many_O_each_metal_has)": "Zn at 1.70 Å (3 O), In at 1.91 Å (5 O); nearest O at 2.50 and 2.69 Å", "C_Q_MHz": {"r²SCAN": 0.072, "LAK": 0.075, "HSE06": 0.075}, "η": {"r²SCAN": 0.06, "LAK": 0.07, "HSE06": 0.06}}, {"nucleus": "¹⁷O of atom 86", "is": "the most changed O within 4 Å", "neighbours_(and_how_many_O_each_metal_has)": "Zn at 1.90 Å (4 O), Zn at 1.99 Å (4 O), In at 2.16 Å (6 O)", "from_the_defect_Å": 3.13, "in_the_perfect_film": "Zn at 1.97 Å (4 O), Zn at 2.06 Å (4 O), Zn at 2.13 Å (4 O), In at 2.19 Å (6 O)", "moved_from_there_Å": 0.68, "in_the_perfect_film_in_r²SCAN": {"C_Q_MHz": -2.7, "η": 0.5}, "C_Q_MHz": {"r²SCAN": 4.61, "LAK": 4.32, "HSE06": 4.8}, "η": {"r²SCAN": 0.95, "LAK": 0.99, "HSE06": 0.95}}, {"nucleus": "⁶⁷Zn of atom 63", "is": "the nearest metal to an H on metal", "neighbours": "O at 1.95, 1.96 and 2.03 Å; H at 1.70 Å; nearest metal Zn at 2.68 Å", "from_the_defect_Å": 1.7, "in_the_perfect_film": "O at 1.92, 2.00, 2.01 and 2.05 Å; nearest metal Zn at 2.60 Å", "moved_from_there_Å": 0.81, "in_the_perfect_film_in_r²SCAN": {"C_Q_MHz": -17.9, "η": 0.46}, "C_Q_MHz": {"r²SCAN": 36.1, "LAK": 36.7, "HSE06": 36.7}, "η": {"r²SCAN": 0.28, "LAK": 0.27, "HSE06": 0.3}}], "other_atoms_within_4_Å": {"columns": "the atom (and its neighbours), its distance from the defect in Å, C_Q in MHz in the perfect film in r²SCAN, the same here in r²SCAN, LAK and HSE06, and η here in r²SCAN", "rows": ["In 8 (5 O and 1 H, was 5 O) 1.91 196 155 155 162 0.30", "O 83 (Zn4, was Zn3) 2.50 -3.88 3.88 3.55 4.04 0.78", "Zn 36 (4 O) 2.51 12.6 -17.1 -17.5 -17.9 0.22", "O 108 (In2Zn2, was In2Zn) 2.69 4.51 -2.01 -1.88 -2.15 0.67", "O 80 (InZn3) 2.69 2.87 3.21 3.04 3.32 0.18", "O 92 (In2GaZn) 2.88 -2.57 -2.59 -2.49 -2.71 0.34", "In 1 (5 O) 2.91 -163 101 101 107 0.85", "O 142 (In2Zn2) 2.93 -2.89 3.39 3.18 3.54 0.91", "O 138 (InZn3) 3.02 -2.97 -2.00 -1.89 -2.12 0.53", "Zn 41 (4 O) 3.18 16.2 21.0 21.4 21.4 0.73", "O 75 (Zn4) 3.29 3.03 -1.15 -1.14 -1.18 0.86", "O 98 (InGaZn, was InGaZn2) 3.41 3.48 4.11 3.87 4.29 0.15", "Zn 65 (4 O) 3.55 -28.4 -34.6 -34.9 -36.7 0.72", "Ga 17 (4 O) 3.56 14.7 11.8 11.8 12.4 0.73", "Zn 31 (5 O) 3.70 -27.2 -22.6 -23.1 -23.2 0.85", "Zn 64 (4 O) 3.75 12.8 11.6 11.8 11.9 0.72", "O 132 (GaZn3) 3.79 2.11 1.68 1.65 1.72 0.73", "Zn 26 (4 O) 3.95 -21.4 22.6 22.9 23.0 0.23", "O 131 (Ga2Zn) 3.98 4.89 5.53 5.26 5.64 0.26", "O 125 (InZn3) 3.99 -1.25 -0.98 -0.91 -1.03 0.86"]}, "run_times": ["r²SCAN ground state, with core levels and field gradients, in VASP, 2 runs (156 to 157 atoms): 492 to 633 s each on 16 vCPUs (AMD EPYC, Intel Xeon).", "LAK ground state, with core levels and field gradients, in VASP (157 atoms): 480 s on 16 vCPUs (Intel Xeon).", "HSE06 ground state, with core levels and field gradients, in VASP (157 atoms): 2,062 s on 16 vCPUs (AMD EPYC)."]}